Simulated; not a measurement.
{"formula": "SrCa2SnTe4", "space_group": "P2/m", "property": "surface energy and band edges", "of": {"face": "(1 1 1)", "termination": "SrCa2SnTe4, with SrCa2SnTe4 at 3.22 Å beneath it as cut"}, "method": {"name": "r²SCAN+rVV10 on a slab, with HSE06 for the band edges that are marked so", "program": "dft", "known_error": "In our tests on ten faces, ionisation energies were on average 0.4 eV off in HSE06 and 0.8 in r²SCAN, and up to 1.1 and 1.7 too low (MgO), and seven faces' affinities 0.3 and 0.4 eV off on average, and up to 0.9 and 1.2; the surface energy is untested."}, "notes": ["The cut breaks 4.8 Ca–Te (3.16 to 3.22 Å), 2.4 Sn–Te (3.23 Å) and 2.4 Sr–Te (3.28 Å) bonds per nm², for the two new faces together.", "The slab is bare and stoichiometric. A learned potential (PET-OMat) chose its cut and starting positions, from which r²SCAN+rVV10 relaxed it, with its middle held. A reconstruction may have been missed.", "The values leave out spin–orbit coupling.", "The remaining notes are on the crystal's structure and ground state.", "The gap in r²SCAN+rVV10 is typically 20 to 30% too narrow, by our tests."], "values": {"surface_energy_J_per_m2": 0.41, "ionisation_energy_eV": 4.53, "electron_affinity_eV": 2.57, "ionisation_energy_hse06_eV": 4.68, "electron_affinity_hse06_eV": 2.42, "gap_at_face_eV": 1.96, "tensile_surface_stress_averaged_over_directions_N_per_m": 0.5, "outer_atoms_move_out_from_slab_middle_A": {"Te": {"least": -0.02, "greatest": 0.09}, "Sr": 0.0, "Ca": -0.14, "Sn": -0.16}}, "structure": {"cell": {"a": 7.885, "b": 4.548, "c": 7.912, "beta": 109.41}, "sites": [["Sr", "1a", 0, 0, 0], ["Ca", "1f", 0, 0.5, 0.5], ["Ca", "1g", 0.5, 0, 0.5], ["Sn", "1e", 0.5, 0.5, 0], ["Te", "2m", 0.2536, 0, 0.7444], ["Te", "2n", 0.2584, 0.5, 0.2593]], "relaxed_in": "r²SCAN+rVV10", "starting_structure": "a calculated one from the Alexandria database", "slab": {"atoms": 48, "thickness_A": 19.3, "surface_cell": {"a": 9.1, "b": 9.13, "gamma": 90.0}}}, "ground_state": {"method": "r²SCAN+rVV10", "program": "dft", "energy_above_hull_meV_per_atom": 35, "magnetic_order": "none"}, "run_times": {"this_property": ["The learned potential PET-OMat, first guess at the structure, which DFT may not use (8 atoms): 7 s on 4 vCPUs (Intel Xeon).", "The learned potential PET-OMat, screening and relaxations of candidate slabs, 3 runs (at most 128 atoms): from 34 s (1 face) to 3.0 min (14 faces) on 16 vCPUs (Intel Xeon), summing to 4.1 min.", "r²SCAN+rVV10 relaxation in a fixed cell, 6 runs (cell with vacuum): from 15 s (32 atoms, 4 k-points, 4 steps) to 1.7 min (48 atoms, 4 k-points, 5 steps) on 16 vCPUs, summing to 6.1 min.", "r²SCAN+rVV10 single point, 8 runs (cell with vacuum): from 20 s (32 atoms, 4 k-points) to 94 s (48 atoms, 9 k-points) on 16 vCPUs (Intel Xeon), summing to 5.2 min.", "r²SCAN+rVV10 single point, 5 runs: from 15 s (8 atoms, 60 k-points) to 47 s (16 atoms, 15 k-points, cell with vacuum) on 4 vCPUs (Intel Xeon), summing to 2.4 min.", "r²SCAN+rVV10 single point with band energies, 3 runs (cell with vacuum): from 85 s (24 atoms, 15 k-points, bands at 18 k-points) to 4.0 min (48 atoms, 9 k-points, bands at 14 k-points) on 16 vCPUs (Intel Xeon), summing to 8.5 min.", "r²SCAN+rVV10 single point with band energies (8 atoms, 45 k-points, bands at 1 k-point): 16 s on 4 vCPUs (Intel Xeon).", "HSE06 single point with band energies (8 atoms, 45 k-points, bands at 4 k-points): 28 s on 16 vCPUs (Intel Xeon).", "HSE06 single point, 3 runs (cell with vacuum): from 80 s (16 atoms, 6 k-points) to 2.0 min (32 atoms, 4 k-points) on 16 vCPUs (Intel Xeon), summing to 5.1 min.", "Together these used 8.1 vCPU-hours.", "These runs were for 3 cuts of its faces together."]}}